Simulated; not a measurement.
{"formula": "SrCuAg", "space_group": "P-6m2", "property": "relaxed structure and formation energy", "method": {"name": "r²SCAN", "program": "dft", "known_error": "On alloys and other crystals with few anions or none in our tests, it missed measured formation enthalpies by 0.05 eV per atom and volumes by 1.5% on average. Its competing phases and elements may have used any of our builds. Put on one zero, their energies agreed within 0.13 meV per atom in nine of ten, but about one magnetic run in fifty ended in another state."}, "notes": ["A learned potential took the relaxation's first steps, and DFT finished it. No distortion of lower symmetry was looked for, except any that an order of spins or orbitals brings, so the crystal may be unstable against one.", "The hull is built from a list of measured and predicted phases of these elements, in the same method. Most of those were relaxed by a learned potential and then loosely by DFT, which in a few left the potential's cell as it was.", "In our tests the cohesive energies of 22 transition metals missed by 0.4 eV per atom on average, and a compound carries its elements' errors in proportion.", "The states at the Fermi level are averaged over about 0.1 eV.", "The formation energy is relative to fcc Sr (ferromagnetic in r²SCAN, unlike the real metal; the moments lower that metal by about 8 meV per Sr atom), fcc Cu and fcc Ag.", "Our list of phases has no other structure of this formula, so none was compared."], "values": {"formation_energy_eV_per_atom": -0.135, "energy_above_hull_meV_per_atom": 62, "cohesive_energy_eV_per_atom": 2.99, "band_gap_eV": 0.0, "states_at_fermi_level_per_eV_per_atom": 0.36, "unenhanced_sommerfeld_coefficient_mJ_per_K2_per_mol_of_atoms": 0.84, "density_g_per_cm3": 5.88, "volume_Å3_per_atom": 24.39, "magnetic_order": "none", "dimensions_of_bonding": 3, "is_polar": false, "nearest_neighbours_Å": {"Cu–Ag": 2.6, "Sr–Cu": 3.33}, "neighbours": {"Sr": "6 Cu at 3.33 Å and 6 Ag at 3.33 Å", "Cu": "3 Ag at 2.60 Å and 6 Sr at 3.33 Å", "Ag": "3 Cu at 2.60 Å and 6 Sr at 3.33 Å"}, "lowest_mixture_of_other_formulas": [{"formula": "SrAg", "space_group": "Pnma", "share_of_atoms": 0.564, "formation_energy_eV_per_atom": -0.289, "structure_is_from": "the Materials Project"}, {"formula": "SrCu13", "space_group": "Fm-3c", "share_of_atoms": 0.359, "formation_energy_eV_per_atom": -0.031, "structure_is_by_analogy": true}, {"formula": "SrAg2", "space_group": "Imma", "share_of_atoms": 0.077, "formation_energy_eV_per_atom": -0.287, "structure_is_from": "the Materials Project"}], "energy_above_that_mixture_meV_per_atom": 62}, "structure": {"cell": {"a": 4.499, "c": 4.174}, "sites": [["Sr", "1a", 0, 0, 0], ["Cu", "1d", "1/3", "2/3", 0.5], ["Ag", "1f", "2/3", "1/3", 0.5]], "relaxed_in": "r²SCAN", "before_relaxation": {"source": "a calculated one from the Alexandria database", "space_group": "P-6m2", "cell": {"a": 4.543, "c": 4.235}, "sites": [["Sr", "1a", 0, 0, 0], ["Cu", "1d", "1/3", "2/3", 0.5], ["Ag", "1f", "2/3", "1/3", 0.5]]}}, "notes_on_the_results": {"notes": ["No lower state came from starting with parallel spins."]}, "run_times": {"relaxation_and_ground_state": ["The learned potential PET-MAD, first guess at the structure, which DFT may not use (3 atoms): 11 s on 4 vCPUs (Intel Xeon).", "r²SCAN single point, 4 runs (3 atoms): from 7 s (576 k-points, light settings) to 10 s (576 k-points, spin-polarised, light settings) on 4 vCPUs (AMD EPYC), summing to 35 s.", "r²SCAN relaxation (3 atoms, 9×9×9 k-mesh, 4 steps): 14 s on 4 vCPUs (AMD EPYC).", "r²SCAN relaxation (3 atoms, 3,600 k-points, 6 steps): 15 s on 16 vCPUs (AMD EPYC).", "r²SCAN single point with band energies (3 atoms, 810 k-points, bands at 255 k-points): 13 s on 4 vCPUs (AMD EPYC).", "Together these used 8.9 vCPU-minutes."]}}